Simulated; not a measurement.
{"formula": "Sr2MgAg3In4", "space_group": "P-4m2", "property": "relaxed structure and formation energy", "method": {"name": "r²SCAN", "program": "dft", "known_error": "On alloys and other crystals with few anions or none in our tests, it missed measured formation enthalpies by 0.05 eV per atom and volumes by 1.5% on average. Its competing phases and elements may have used any of our builds. Put on one zero, their energies agreed within 0.13 meV per atom in nine of ten, but about one magnetic run in fifty ended in another state."}, "notes": ["A learned potential took the relaxation's first steps, and DFT finished it. No distortion of lower symmetry was looked for, except any that an order of spins or orbitals brings, so the crystal may be unstable against one.", "The hull is built from a list of measured and predicted phases of these elements, in the same method. Most of those were relaxed by a learned potential and then loosely by DFT, which in a few left the potential's cell as it was.", "In our tests the cohesive energies of 22 transition metals missed by 0.4 eV per atom on average, and a compound carries its elements' errors in proportion.", "The states at the Fermi level are averaged over about 0.1 eV.", "A label such as Ag1 counts that element's sites, in the structure's order.", "Our list of phases has no other structure of this formula, so none was compared."], "structure": {"cell": {"a": 4.588, "c": 12.286}, "sites": [["Sr", "2g", 0, 0.5, 0.2563], ["Mg", "1a", 0, 0, 0], ["Ag", "1b", 0.5, 0.5, 0], ["Ag", "2g", 0, 0.5, 0.636], ["In", "1c", 0.5, 0.5, 0.5], ["In", "1d", 0, 0, 0.5], ["In", "2g", 0, 0.5, 0.859]], "relaxed_in": "r²SCAN", "before_relaxation": {"source": "a calculated one from the Alexandria database", "space_group": "P-4m2", "cell": {"a": 4.574, "c": 12.611}, "sites": [["Sr", "2g", 0, 0.5, 0.2574], ["Mg", "1a", 0, 0, 0], ["Ag", "1b", 0.5, 0.5, 0], ["Ag", "2g", 0, 0.5, 0.6393], ["In", "1c", 0.5, 0.5, 0.5], ["In", "1d", 0, 0, 0.5], ["In", "2g", 0, 0.5, 0.858]]}}, "values": {"formation_energy_eV_per_atom": -0.342, "energy_above_hull_meV_per_atom": 83, "cohesive_energy_eV_per_atom": 2.69, "band_gap_eV": 0.0, "states_at_fermi_level_per_eV_per_atom": 0.52, "unenhanced_sommerfeld_coefficient_mJ_per_K2_per_mol_of_atoms": 1.22, "density_g_per_cm3": 6.31, "volume_Å3_per_atom": 25.86, "magnetic_order": "none", "dimensions_of_bonding": 3, "is_polar": false, "nearest_neighbours_Å": {"Ag–In": 2.74, "Mg–In": 2.87, "Sr–Ag": 3.5}, "neighbours": {"Sr": "6 Ag (4 at 3.50 and 2 at 3.90 Å), 8 In (4 at 3.54 and 4 at 3.77 Å) and 2 Mg at 3.90 Å", "Mg": "4 In at 2.87 Å, 4 Ag at 3.24 Å and 4 Sr at 3.90 Å [distorted cuboctahedron]", "Ag1": "4 In at 2.87 Å, 4 Mg at 3.24 Å and 4 Sr at 3.90 Å [distorted cuboctahedron]", "Ag2": "5 In (1 at 2.74 and 4 at 2.84 Å) and 4 Sr at 3.50 Å", "In1 and In2": "4 Ag at 2.84 Å, 4 In at 3.24 Å and 4 Sr at 3.77 Å [distorted cuboctahedron]", "In3": "3 Ag (1 at 2.74 and 2 at 2.87 Å), 2 Mg at 2.87 Å and 4 Sr at 3.54 Å"}, "lowest_mixture_of_other_formulas": [{"formula": "SrIn2", "space_group": "P6_3/mmc", "share_of_atoms": 0.6, "formation_energy_eV_per_atom": -0.621, "structure_is_from": "the Materials Project"}, {"formula": "MgAg3", "space_group": "Cmcm", "share_of_atoms": 0.4, "formation_energy_eV_per_atom": -0.13, "structure_is_by_analogy": true}], "energy_above_that_mixture_meV_per_atom": 83}, "notes_on_the_results": {"notes": ["The formation energy is relative to fcc Sr (ferromagnetic in r²SCAN, unlike the real metal; the moments lower that metal by about 8 meV per Sr atom), hcp Mg, fcc Ag and tetragonal In.", "No lower state came from starting with parallel or opposed spins."]}, "run_times": {"relaxation_and_ground_state": ["The learned potential PET-MAD, first guess at the structure, which DFT may not use (10 atoms): 16 s on 4 vCPUs (AMD EPYC).", "r²SCAN single point, 10 runs (10 atoms): from 9 s (128 k-points, light settings) to 29 s (128 k-points, spin-polarised, light settings) on 4 vCPUs (AMD EPYC), summing to 3.3 min.", "r²SCAN single point, 2 runs (20 atoms, 64 k-points, spin-polarised, light settings): 11 to 35 s each on 16 vCPUs (AMD EPYC).", "r²SCAN relaxation (10 atoms, 128 k-points, 8 steps): 30 s on 4 vCPUs (AMD EPYC).", "r²SCAN single point with band energies (10 atoms, 196 k-points, bands at 101 k-points): 11 s on 16 vCPUs (AMD EPYC).", "Together these used 31 vCPU-minutes."]}}